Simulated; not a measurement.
{"formula": "Sr2InAlTe5", "space_group": "Cmc2_1", "property": "spin–orbit splittings at the band edges", "method": {"name": "r²SCAN with spin–orbit coupling", "program": "dft", "known_error": "In our tests on 11 semiconductors with no atom heavier than tellurium, r²SCAN's split-off energies were typically 5% under the measured ones (in Carrier and Wei, arXiv:cond-mat/0403409), while its gaps are usually too narrow, and its spin splittings have had only one test against measurement (Sakano et al., arXiv:1205.3005)."}, "notes": ["The bands, and so the gap, were made self-consistent with spin–orbit coupling, with no atom moved.", "Coordinates of k are in the reciprocal axes of the conventional cell.", "The remaining notes are on the crystal's structure and ground state.", "Without spin–orbit coupling, a narrow gap in r²SCAN+rVV10 of a compound of Sb, Te, Hg or Tl can be too wide as well as too narrow.", "With spin–orbit coupling a gap in r²SCAN+rVV10 is usually too narrow, so it needn't be nearer the real one than the gap without."], "structure": {"cell": {"a": 4.3, "b": 20.609, "c": 13.324}, "sites": [["Sr", "4a", 0, 0.1119, 0], ["Sr", "4a", 0, 0.1174, 0.3791], ["In", "4a", 0, 0.2274, 0.6523], ["Al", "4a", 0, 0.4336, 0.23], ["Te", "4a", 0, 0.044, 0.6198], ["Te", "4a", 0, 0.28, 1.0017], ["Te", "4a", 0, 0.3132, 0.2994], ["Te", "4a", 0, 0.3616, 0.6863], ["Te", "4a", 0, 0.4946, 0.3986]], "relaxed_in": "r²SCAN+rVV10", "starting_structure": "a calculated one from the Alexandria database"}, "values": {"r²SCAN_gap_without_the_coupling_eV": 0.94, "r²SCAN_gap_with_the_coupling_eV": 0.75, "valence_top_at": "Γ", "conduction_bottom_at": "near k = (0.39, 0.06, 0)", "valence_spin_splitting_meV": 0, "valence_spin_splitting_coefficient_α_eV_Å": 0.1, "conduction_spin_splitting_meV": 3}, "ground_state": {"method": "r²SCAN+rVV10", "program": "dft", "energy_above_hull_meV_per_atom": 42, "magnetic_order": "none"}, "notes_on_the_results": {"notes": ["Without the coupling, neither edge is a threefold level that lies clear of the other bands, so no split-off energy is given.", "Spins at the valence edge: the band's two branches lie within 1 meV of each other. Near Γ they part by 2αk, with a linear coefficient α of 0.10 eV Å along [1 0 0] and next to nothing across it. The spins keep mostly to one axis, along [0 1 0]. Their component along it makes up 100% of their squared length, with each direction of k weighted by its splitting squared. Rashba's pattern makes up 53% of the spins' squared length, with the same weights.", "Spins at the conduction edge: the band's two branches lie 3.4 meV apart. The edge is a valley away from the k-points at which time reversal makes them meet, so it has no linear coefficient. Of such points the band comes nearest to the edge at the zone-boundary point k = (0.5, 0.5, 0), 25 meV higher, near which its branches part by 2αk, with α of 0.14 eV Å across [2 1 0] and 0.05 along it."]}, "run_times": {"this_property": ["r²SCAN single point, 2 runs (18 atoms): 32 s (20 k-points) and 85 s (81 k-points) on 4 vCPUs (Intel Xeon).", "r²SCAN single point with band energies, 2 runs (18 atoms, 81 k-points): 23 s (bands at 37 k-points) and 44 s (bands at 67 k-points) on 16 vCPUs (AMD EPYC).", "r²SCAN+SOC single point with band energies (18 atoms, 40 k-points, with a search for the band edges over many further k-points): 1.8 min on 16 vCPUs (AMD EPYC).", "Together these used 54 vCPU-minutes."]}}